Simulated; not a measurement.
{"formula": "Pd2TiIn", "space_group": "Fm-3m", "property": "surface energy and work function", "of": {"face": "(1 1 1)", "terminations": ["Ti, with Pd at 0.92 Å beneath it as cut", "Pd, with In at 0.92 Å beneath it as cut"]}, "method": {"name": "r²SCAN on a slab", "program": "dft", "known_error": "In our r²SCAN tests, work functions were 0.2 eV too low on average and up to 0.7 (37 faces of 16 crystals), and five elements' mean surface energies within 21% of measurement; compounds' are untested."}, "notes": ["The surface stress is rough: in our test on one face of a metal, it went from 0.8 to 1.9 N/m with the mesh and the thickness.", "The cut breaks 22.5 Pd–Ti (2.77 Å), 16.9 Pd–Pd (3.20 Å), 16.9 Ti–In (3.20 Å) and 11.3 Pd–In (2.77 Å) bonds per nm², for the two new faces together.", "The slab's two sides differ, so its energy and stress are their means, and any pair of numbers is in the order of the terminations.", "The slab is bare and stoichiometric. A learned potential (PET-OMat) chose its cut and starting positions, from which r²SCAN relaxed it, with its middle held. A reconstruction may have been missed, and no other thickness was tried."], "caution": "The crystal's structure or ground state is in some doubt; see the notes after the results.", "values": {"mean_surface_energy_J_per_m2": 1.62, "work_function_eV": [3.5, 3.97], "mean_tensile_surface_stress_averaged_over_directions_N_per_m": 1.2, "outer_atoms_move_out_from_slab_middle_A": [{"Ti": -0.3}, {"Pd": -0.34}]}, "structure": {"cell": {"a": 6.401}, "sites": [["Pd", "8c", 0.25, 0.25, 0.25], ["Ti", "4a", 0, 0, 0], ["In", "4b", 0.5, 0.5, 0.5]], "relaxed_in": "r²SCAN", "starting_structure": "a calculated one from the Materials Cloud three-dimensional crystals database, as copied in the data set Massive Atomic Diversity", "slab": {"atoms": 16, "thickness_A": 14.8, "surface_cell": {"a": 4.53, "b": 4.53, "gamma": 120.0}}}, "ground_state": {"method": "r²SCAN", "program": "dft", "energy_above_hull_meV_per_atom": 0, "magnetic_order": "none"}, "notes_on_the_results": {"notes": ["Another cut of this face gives 1.61 J/m², as the mean of its two sides.", "Another cut of this face gives 1.57 J/m².", "The remaining notes are on the crystal's structure and ground state.", "Learned potentials relaxed some other structures of this formula and put them higher, and DFT didn't calculate them, so one may still be lower."]}, "run_times": {"this_property": ["The learned potential PET-OMat, first guess at the structure, which DFT may not use (4 atoms): 6 s on 4 vCPUs (Intel Xeon).", "The learned potential PET-OMat, screening and relaxations of candidate slabs, 3 runs (at most 112 atoms): from 24 s (1 face) to 85 s (8 faces) on 16 vCPUs, summing to 2.3 min.", "r²SCAN relaxation in a fixed cell, 6 runs (cell with vacuum): from 18 s (16 atoms, 64 k-points, 5 steps) to 76 s (32 atoms, 40 k-points, 5 steps) on 16 vCPUs (AMD EPYC), summing to 4.6 min.", "r²SCAN single point, 5 runs (cell with vacuum): from 21 s (20 atoms, 144 k-points) to 76 s (32 atoms, 84 k-points) on 16 vCPUs (AMD EPYC), summing to 3.9 min.", "r²SCAN single point, 6 runs: from 27 s (4 atoms, 3,024 k-points) to 99 s (8 atoms, 1,512 k-points) on 4 vCPUs (AMD EPYC), summing to 5.4 min.", "Together these used 3.2 vCPU-hours.", "These runs were for 6 cuts of its faces together."]}}